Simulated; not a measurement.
{"molecule": "Ti(NHtBu)(OMe)3", "what": "How (tert-butylamido)trimethoxotitanium ionises, takes up an electron and breaks into ions, in the gas", "formula": "C7H19NO3Ti", "ligands": {"NHtBu": "tert-butylamido", "OMe": "methoxo"}, "about": "Each species is calculated as one molecule in vacuum, in its lowest form found. Molecules are chosen to fill series, and some have never been made.", "series": ["The ions of M(NHtBu)(OMe)3, in the gas", "The ions of Ti(OMe)3X, in the gas", "Ions by the loss of NHtBu from M(NHtBu)(OMe)3, in the gas", "Ions by the loss of X from Ti(OMe)3X, in the gas", "Ions by the loss of OMe from M(NHtBu)(OMe)3, in the gas", "Ions by the loss of OMe from Ti(OMe)3X, in the gas"], "method": {"program": "PySCF 2.15.1, with density fitting. Our own code converges most of its orbitals, by direct minimisation, moves the atoms, and does some of its sums in a faster order.", "structures": "Relaxed in ωB97X-D3(BJ) and def2-TZVP (def2-SVP on C and H past 12 atoms), with core potentials beyond Kr, and with diffuse s and p functions for an anion. Differences of its forces gave the harmonic vibrations. Hirshfeld's charges and spins rest on spherical, spin-restricted Hartree–Fock atoms in their ground configurations, with fractional fillings.", "search": "A neutral's shapes, conformers and spins were searched with the learned potential OrbMol-v2, and then with DFT. Each ion was relaxed in its likely spins, first in def2-SVP, from the neutral's structure, from forms that the potential proposed and, with up to 8 atoms, from stretched and bent ones. It's the lowest form that any start reached, even if its bonds changed. Other isomers weren't searched for, and may lie lower.", "energies": "Differences of single points on those structures, with all electrons and scalar relativity (X2C), in x2c-TZVPPall with diffuse s, p and d functions (on H, x2c-TZVPall with a diffuse s). Each electronic state is the lowest found in ωB97X-D3(BJ), and the other methods start from it. Open shells are unrestricted, and so is a singlet where that was found to lower it. The main method is ωB97M-V, whose VV10 term is added after convergence, and B2GP-PLYP is a double hybrid. Each species has the spin that is lowest in ωB97M-V, unless all three other functionals put another lower. PBE0, and r²SCAN more so, tend to spread a hole or an extra electron too widely, which makes such ions too stable. An anion counts only if it holds its electron, in ωB97M-V and at its own structure, since the energy of one that doesn't depends on the basis.", "shared_terms": "Every method's value includes the same spin–orbit shift, from two-component X2C with Boettger's screening, in a split-valence basis, with 30% exact and 70% non-collinear Slater exchange, whose spin part is scaled where a transition metal's spin would otherwise change. In tests that scaling itself lowered a state by up to 0.14 eV (2% of an ionisation energy), and which states had it isn't recorded. The shift can also miss much of a degenerate level's lowering, which matters most in small radicals of heavy metals. Adiabatic values and thresholds are for 0 K, with the same unscaled zero-point energies. Vertical ones have none. An affinity is positive where the anion lies below the neutral.", "neutrals_whose_search_was_refined_in_PBE0-D3(BJ)_in_dft": ["Ti(NHtBu)(OMe)3", "Ti(OMe)3", "NHtBu", "OCH3"]}, "checks_against_measurements": ["On 24 measured vertical ionisation energies of transition metals' compounds (d⁰ and d¹⁰ halides and oxides, metallocenes and two carbonyls), ωB97M-V is off by a mean of 0.22 eV (2.3%), which passes the limit of 5% that was set beforehand, as do its trends. It had no case like this one, so this counts as unchecked.", "On 23 measured adiabatic ionisation energies of transition metals' compounds (small oxides, carbonyls, Cp compounds and three monofluorides), ωB97M-V is off by a mean of 0.22 eV (2.9%), which passes the limit of 5% that was set beforehand, as do its trends. It had no case like this one, so this counts as unchecked.", "On 36 measured adiabatic electron affinities of transition metals' compounds (mostly oxides and carbonyls, with only two halides), ωB97M-V is off by a mean of 0.20 eV (9.8%), which passes the limit of 12% that was set beforehand, as do its trends. It had no case like this one, so this counts as unchecked.", "On 14 measured vertical detachment energies (two thirds of them of metal halides' closed-shell anions), ωB97M-V is off by a mean of 0.13 eV (2.7%), but that is too few to judge. It gave no value for 1 more. Its mean signed error is -2.0%, and its largest is 0.22 eV. Its differences between related molecules are 17% off, and 5 of the 5 that are clearly not zero have the right sign. The other methods' mean errors are PBE0-D3(BJ) 11.1% on 14, r²SCAN-D4 15.0% on 14, B2GP-PLYP-D3(BJ) 5.4% on 14, CCSD(T) 1.2% on 14.", "On 16 measured thresholds of dissociative ionisation (of halomethanes, three hydrides and three carbonyls), ωB97M-V is off by a mean of 0.25 eV (2.1%), which passes the limit of 3% that was set beforehand, as do its trends. It had no case like this one, so this counts as unchecked.", "Vertical affinities and the other thresholds have no check of their own."], "check_of_the_search": "120 of these molecules, of up to 25 atoms, were drawn at random and calculated again from other starts, with twice the search. Of 63 main-group ones, 59 kept their ionisation energies and adiabatic affinity within 0.05 eV (about 0.5% of an ionisation energy), and in 1 a value changed by over 0.2 eV or only one search found the ion. Of 57 with a transition metal, 54 kept their ionisation energies and adiabatic affinity within 0.05 eV (about 0.5% of an ionisation energy), and in none a value changed by over 0.2 eV or only one search found the ion.", "check_in_a_second_code": "Psi4 1.11 repeated ωB97M-V's single points for 56 small molecules drawn at random, from its own first guess and with no search for the electronic state. Of 99 adiabatic ionisation energies and affinities, 88 agree within 0.02 eV (about 0.2% of an ionisation energy, or 1% of an affinity), and 9 differ by over 0.1 eV. In 8 of those Psi4's total energies are the higher, as they would be if it stopped in a higher state. The median difference is 0.3 meV. ", "doubts": ["For 53 smaller compounds of Ti(IV), ωB97M-V's adiabatic affinities were a median 0.24 eV (14%) above CCSD(T)'s, its covalent bond energies 0.31 eV (8%) below, and its thresholds of attachment 0.37 eV (15%) below. The double hybrid's medians were within about 0.1 eV.", "Some of these results are doubtful; see the notes after them."], "ionisation": {"vertical_ionisation_energy": {"eV": {"ωB97M-V": 8.24, "PBE0-D3(BJ)": 8.0, "r²SCAN-D4": 7.82, "B2GP-PLYP-D3(BJ)": 8.16}, "agreement": "They agree on its sign, and span 0.42 eV (5% of ωB97M-V's).", "of_which_eV": {"spin–orbit": 0.0}}, "adiabatic_ionisation_energy": {"eV": {"ωB97M-V": 7.37, "PBE0-D3(BJ)": 7.21, "r²SCAN-D4": 7.13, "B2GP-PLYP-D3(BJ)": 7.27}, "agreement": "They agree on its sign, and span 0.24 eV (3% of ωB97M-V's).", "of_which_eV": {"zero-point": 0.01, "spin–orbit": 0.0}}, "the_ion's_relaxation_from_the_neutral's_structure_in_ωB97M-V_eV": -0.88, "the_orbital_that_is_emptied_in_ωB97M-V": {"percent_on": {"N 2p": 70, "C 2p": 9, "Ti 3d": 8, "O 2p": 7}, "rms_radius_Å": 1.6, "without_that_electron_it_is_a": "doublet"}}, "attachment": {"adiabatic_electron_affinity": {"eV": {"ωB97M-V": 0.56, "PBE0-D3(BJ)": 0.38, "r²SCAN-D4": 0.1, "B2GP-PLYP-D3(BJ)": 0.2}, "agreement": "They agree on its sign, and span 0.46 eV (82% of ωB97M-V's).", "of_which_eV": {"zero-point": 0.12, "spin–orbit": 0.0}}, "anion's_vertical_detachment_energy": {"eV": {"ωB97M-V": 1.32, "PBE0-D3(BJ)": 1.11, "r²SCAN-D4": 0.73, "B2GP-PLYP-D3(BJ)": 0.92}, "agreement": "They agree on its sign, and span 0.59 eV (45% of ωB97M-V's).", "of_which_eV": {"spin–orbit": 0.0}}, "the_extra_electron's_orbital_in_the_relaxed_anion_in_ωB97M-V": {"percent_on": {"Ti 3d": 84, "O 2p": 4, "beyond the free atoms' filled and partly filled shells": 7}, "rms_radius_Å": 1.2, "without_that_electron_it_is_a": "singlet"}, "notes": ["At the neutral's structure, Ti(NHtBu)(OMe)3⁻ isn't bound in these calculations, so no vertical affinity is given."]}, "breaking": {"a_threshold_is": "The least energy that an electron has to bring, for two parts at rest in their lowest forms. An ion can appear later than that, since no barrier or rate of breaking is calculated, and attachment happens only at the molecule's resonances, which aren't calculated either. A negative threshold means that the step gives out energy. To break a bond into neutrals or an ion pair, an electron usually has to excite the molecule first, which can take several eV more than the energy given. Only the breaks that are listed were calculated, and another, such as one within a ligand or the loss of H2 or HX, may need less.", "breaks": [{"parts": [{"species": "Ti(OMe)3", "name": "trimethoxotitanium", "spins": {"Ti(OMe)3": "doublet", "Ti(OMe)3⁺": "singlet", "Ti(OMe)3⁻": "singlet"}, "in_ωB97M-V_eV": {"adiabatic ionisation energy": 6.77, "adiabatic electron affinity": 0.06}}, {"species": "NHtBu", "name": "tert-butylaminyl radical", "spins": {"NHtBu": "doublet", "NHtBu⁺": "singlet", "NHtBu⁻": "singlet"}, "in_ωB97M-V_eV": {"adiabatic ionisation energy, to NHtBu⁺ (rearranged)": 4.91, "adiabatic electron affinity": 0.74}, "notes": ["NHtBu⁺ has 1 stretched or broken C–C bond (2.46 Å) and 1 new C–N contact at a bonding distance (1.47 Å).", "In the search's def2-SVP, the lowest form with the neutral's bonds is a triplet 4.4 eV higher, which may not be a minimum."]}], "thresholds": [{"bond dissociation energy at 0 K": "Ti(NHtBu)(OMe)3 → Ti(OMe)3 + NHtBu", "eV": {"ωB97M-V": 3.15, "PBE0-D3(BJ)": 3.16, "r²SCAN-D4": 3.32, "B2GP-PLYP-D3(BJ)": 3.42}, "agreement": "They agree on its sign, and span 0.27 eV (9% of ωB97M-V's).", "of_which_eV": {"zero-point": -0.13, "spin–orbit": 0.0}}, {"dissociative ionisation": "e⁻ + Ti(NHtBu)(OMe)3 → Ti(OMe)3⁺ + NHtBu + 2 e⁻", "eV": {"ωB97M-V": 9.92, "PBE0-D3(BJ)": 9.8, "r²SCAN-D4": 9.72, "B2GP-PLYP-D3(BJ)": 9.85}, "agreement": "They agree on its sign, and span 0.20 eV (2% of ωB97M-V's).", "of_which_eV": {"zero-point": -0.08, "spin–orbit": 0.0}, "dissociation_energy_of_Ti(NHtBu)(OMe)3⁺_into_these_in_ωB97M-V_eV": 2.55}, {"dissociative ionisation": "e⁻ + Ti(NHtBu)(OMe)3 → Ti(OMe)3 + NHtBu⁺ (rearranged) + 2 e⁻", "eV": {"ωB97M-V": 8.06, "PBE0-D3(BJ)": 8.11, "r²SCAN-D4": 8.36, "B2GP-PLYP-D3(BJ)": 8.34}, "agreement": "They agree on its sign, and span 0.30 eV (4% of ωB97M-V's).", "of_which_eV": {"zero-point": -0.02, "spin–orbit": 0.0}, "dissociation_energy_of_Ti(NHtBu)(OMe)3⁺_into_these_in_ωB97M-V_eV": 0.69}, {"dissociative attachment": "e⁻ + Ti(NHtBu)(OMe)3 → Ti(OMe)3⁻ + NHtBu", "eV": {"ωB97M-V": 3.09, "PBE0-D3(BJ)": 3.26, "r²SCAN-D4": 3.37, "B2GP-PLYP-D3(BJ)": 3.46}, "agreement": "They agree on its sign, and span 0.37 eV (12% of ωB97M-V's).", "of_which_eV": {"zero-point": -0.21, "spin–orbit": 0.0}, "dissociation_energy_of_Ti(NHtBu)(OMe)3⁻_into_these_in_ωB97M-V_eV": 3.65}, {"dissociative attachment": "e⁻ + Ti(NHtBu)(OMe)3 → Ti(OMe)3 + NHtBu⁻", "eV": {"ωB97M-V": 2.41, "PBE0-D3(BJ)": 2.56, "r²SCAN-D4": 2.69, "B2GP-PLYP-D3(BJ)": 2.7}, "agreement": "They agree on its sign, and span 0.29 eV (12% of ωB97M-V's).", "of_which_eV": {"zero-point": -0.19, "spin–orbit": 0.0}, "dissociation_energy_of_Ti(NHtBu)(OMe)3⁻_into_these_in_ωB97M-V_eV": 2.98}, {"ion pair": "e⁻ + Ti(NHtBu)(OMe)3 → Ti(OMe)3⁻ + NHtBu⁺ (rearranged) + e⁻", "eV": {"ωB97M-V": 8.0, "PBE0-D3(BJ)": 8.2, "r²SCAN-D4": 8.4, "B2GP-PLYP-D3(BJ)": 8.38}, "agreement": "They agree on its sign, and span 0.40 eV (5% of ωB97M-V's).", "of_which_eV": {"zero-point": -0.1, "spin–orbit": 0.0}}]}, {"parts": [{"species": "Ti(NHtBu)(OMe)2", "name": "(tert-butylamido)dimethoxotitanium", "spins": {"Ti(NHtBu)(OMe)2": "doublet", "Ti(NHtBu)(OMe)2⁺": "singlet", "Ti(NHtBu)(OMe)2⁻": "singlet"}, "in_ωB97M-V_eV": {"adiabatic ionisation energy": 6.36, "adiabatic electron affinity": 0.02}}, {"species": "OCH3", "name": "methoxy radical", "spins": {"OCH3": "doublet", "OCH3⁺": "singlet", "OCH3⁻": "singlet"}, "in_ωB97M-V_eV": {"adiabatic ionisation energy, to OCH3⁺ (rearranged)": 7.17, "adiabatic electron affinity": 1.46}, "notes": ["OCH3⁺ has 1 stretched or broken C–H bond (1.89 Å) and 1 new O–H contact at a bonding distance (0.98 Å).", "In the search's def2-SVP, the lowest form with the neutral's bonds is a triplet 3.5 eV higher, which may not be a minimum."]}], "thresholds": [{"bond dissociation energy at 0 K": "Ti(NHtBu)(OMe)3 → Ti(NHtBu)(OMe)2 + OCH3", "eV": {"ωB97M-V": 3.91, "PBE0-D3(BJ)": 3.9, "r²SCAN-D4": 4.11, "B2GP-PLYP-D3(BJ)": 4.24}, "agreement": "They agree on its sign, and span 0.34 eV (9% of ωB97M-V's).", "of_which_eV": {"zero-point": -0.16, "spin–orbit": 0.0}}, {"dissociative ionisation": "e⁻ + Ti(NHtBu)(OMe)3 → Ti(NHtBu)(OMe)2⁺ + OCH3 + 2 e⁻", "eV": {"ωB97M-V": 10.27, "PBE0-D3(BJ)": 10.11, "r²SCAN-D4": 10.14, "B2GP-PLYP-D3(BJ)": 10.23}, "agreement": "They agree on its sign, and span 0.16 eV (2% of ωB97M-V's).", "of_which_eV": {"zero-point": -0.11, "spin–orbit": 0.0}, "dissociation_energy_of_Ti(NHtBu)(OMe)3⁺_into_these_in_ωB97M-V_eV": 2.9}, {"dissociative ionisation": "e⁻ + Ti(NHtBu)(OMe)3 → Ti(NHtBu)(OMe)2 + OCH3⁺ (rearranged) + 2 e⁻", "eV": {"ωB97M-V": 11.08, "PBE0-D3(BJ)": 11.27, "r²SCAN-D4": 11.55, "B2GP-PLYP-D3(BJ)": 11.41}, "agreement": "They agree on its sign, and span 0.47 eV (4% of ωB97M-V's).", "of_which_eV": {"zero-point": -0.04, "spin–orbit": 0.0}, "dissociation_energy_of_Ti(NHtBu)(OMe)3⁺_into_these_in_ωB97M-V_eV": 3.71}, {"dissociative attachment": "e⁻ + Ti(NHtBu)(OMe)3 → Ti(NHtBu)(OMe)2⁻ + OCH3", "eV": {"ωB97M-V": 3.89, "PBE0-D3(BJ)": 4.03, "r²SCAN-D4": 4.17, "B2GP-PLYP-D3(BJ)": 4.3}, "agreement": "They agree on its sign, and span 0.41 eV (11% of ωB97M-V's).", "of_which_eV": {"zero-point": -0.24, "spin–orbit": 0.0}, "dissociation_energy_of_Ti(NHtBu)(OMe)3⁻_into_these_in_ωB97M-V_eV": 4.45}, {"dissociative attachment": "e⁻ + Ti(NHtBu)(OMe)3 → Ti(NHtBu)(OMe)2 + OCH3⁻", "eV": {"ωB97M-V": 2.45, "PBE0-D3(BJ)": 2.53, "r²SCAN-D4": 2.72, "B2GP-PLYP-D3(BJ)": 2.74}, "agreement": "They agree on its sign, and span 0.29 eV (12% of ωB97M-V's).", "of_which_eV": {"zero-point": -0.19, "spin–orbit": 0.0}, "dissociation_energy_of_Ti(NHtBu)(OMe)3⁻_into_these_in_ωB97M-V_eV": 3.01}, {"ion pair": "e⁻ + Ti(NHtBu)(OMe)3 → Ti(NHtBu)(OMe)2⁺ + OCH3⁻ + e⁻", "eV": {"ωB97M-V": 8.8, "PBE0-D3(BJ)": 8.74, "r²SCAN-D4": 8.75, "B2GP-PLYP-D3(BJ)": 8.73}, "agreement": "They agree on its sign, and span 0.07 eV (1% of ωB97M-V's).", "of_which_eV": {"zero-point": -0.13, "spin–orbit": 0.0}}]}], "notes": ["In ωB97M-V the lowest dissociative ionisation here is e⁻ + Ti(NHtBu)(OMe)3 → Ti(OMe)3 + NHtBu⁺ (rearranged) + 2 e⁻, at 8.06 eV. It's the lowest in the other methods too.", "Of the thresholds given, the lowest whose ion keeps its own bonds is e⁻ + Ti(NHtBu)(OMe)3 → Ti(OMe)3⁺ + NHtBu + 2 e⁻, at 9.92 eV.", "In ωB97M-V the lowest dissociative attachment here is e⁻ + Ti(NHtBu)(OMe)3 → Ti(OMe)3 + NHtBu⁻, at 2.41 eV. Another is lower in PBE0-D3(BJ)."]}, "structures": [{"species": "Ti(NHtBu)(OMe)3", "spin": "singlet", "in_ωB97X-D3(BJ)": {"parts": [{"part": "Ti", "count": 1, "Hirshfeld_charge_e": 0.61}, {"part": "NHtBu", "count": 1, "distances_Å": {"Ti–N": 1.887}, "Hirshfeld_charge_e": -0.08}, {"part": "OMe", "count": 2, "distances_Å": {"Ti–O": 1.803}, "Hirshfeld_charge_e": -0.19}, {"part": "OMe", "count": 1, "distances_Å": {"Ti–O": 1.793}, "Hirshfeld_charge_e": -0.16}], "angles_degrees": {"N–Ti–O": [106, 109, 113], "O–Ti–O": [106, 111, 112]}, "zero_point_energy_eV": 7.194, "atoms_Å": "Ti 0.000 0.000 0.000; C -0.941 1.720 2.545; C -1.948 1.896 1.402; C -3.295 1.273 1.800; C -2.128 3.390 1.098; N -1.424 1.220 0.213; H 0.043 2.128 2.265; H -0.819 0.655 2.794; H -1.286 2.244 3.450; H -4.027 1.379 0.982; H -3.168 0.199 2.008; H -3.714 1.760 2.697; H -2.827 3.534 0.258; H -2.531 3.929 1.971; H -1.164 3.844 0.821; H -2.014 1.374 -0.599; C 2.104 2.178 0.091; O 1.559 0.890 0.163; H 2.783 2.352 0.944; H 2.683 2.302 -0.841; H 1.311 2.948 0.111; C -0.234 -1.930 -2.315; O -0.202 -0.701 -1.638; H -0.362 -2.771 -1.610; H -1.074 -1.943 -3.030; H 0.703 -2.083 -2.878; C 0.834 -1.702 2.323; O 0.017 -1.286 1.260; H 0.332 -1.519 3.289; H 1.041 -2.783 2.243; H 1.796 -1.158 2.321"}}, {"species": "Ti(NHtBu)(OMe)3⁺", "spin": "doublet", "⟨S²⟩_in_ωB97M-V": 0.76, "starts_relaxed": {"by the learned potential": 40, "by DFT": 3}, "in_ωB97X-D3(BJ)": {"parts": [{"part": "Ti", "count": 1, "Hirshfeld_charge_e": 0.69, "Hirshfeld_spin": 0.01}, {"part": "NHtBu", "count": 1, "distances_Å": {"Ti–N": 2.106}, "Hirshfeld_charge_e": 0.47, "Hirshfeld_spin": 0.94}, {"part": "OMe", "count": 3, "distances_Å": {"Ti–O": 1.75}, "Hirshfeld_charge_e": -0.05, "Hirshfeld_spin": 0.02}], "angles_degrees": {"N–Ti–O": [103, 105, 107], "O–Ti–O": [113, 114]}, "zero_point_energy_eV": 7.202, "atoms_Å": "Ti 0.000 0.000 0.000; C -1.261 1.601 2.585; C -2.245 1.775 1.427; C -3.692 1.473 1.851; C -2.147 3.208 0.834; N -1.874 0.901 0.337; H -0.229 1.820 2.268; H -1.306 0.578 2.986; H -1.515 2.298 3.397; H -4.393 1.606 1.012; H -3.783 0.445 2.233; H -3.988 2.165 2.653; H -2.838 3.343 -0.011; H -2.423 3.920 1.626; H -1.121 3.427 0.503; H -2.623 0.825 -0.355; C 2.135 2.156 -0.590; O 1.140 1.328 -0.011; H 3.110 1.925 -0.136; H 2.183 1.989 -1.677; H 1.885 3.209 -0.391; C -0.171 -1.830 -2.488; O -0.192 -0.758 -1.559; H -0.132 -2.792 -1.954; H -1.082 -1.787 -3.104; H 0.711 -1.730 -3.138; C 0.900 -1.702 2.426; O 0.250 -1.139 1.300; H 0.152 -1.901 3.209; H 1.378 -2.649 2.136; H 1.661 -1.006 2.813"}}, {"species": "Ti(NHtBu)(OMe)3⁻", "spin": "doublet", "⟨S²⟩_in_ωB97M-V": 0.75, "starts_relaxed": {"by the learned potential": 40, "by DFT": 3}, "in_ωB97X-D3(BJ)": {"parts": [{"part": "Ti", "count": 1, "Hirshfeld_charge_e": 0.46, "Hirshfeld_spin": 0.89}, {"part": "NHtBu", "count": 1, "distances_Å": {"Ti–N": 1.985}, "Hirshfeld_charge_e": -0.35, "Hirshfeld_spin": 0.05}, {"part": "OMe", "count": 2, "distances_Å": {"Ti–O": 1.908}, "Hirshfeld_charge_e": -0.36, "Hirshfeld_spin": 0.01}, {"part": "OMe", "count": 1, "distances_Å": {"Ti–O": 1.936}, "Hirshfeld_charge_e": -0.4, "Hirshfeld_spin": 0.04}], "angles_degrees": {"N–Ti–O": [100, 109], "O–Ti–O": [110, 117]}, "zero_point_energy_eV": 7.072, "atoms_Å": "Ti 0.000 0.000 0.000; C -3.792 1.040 1.329; C -2.486 1.685 0.822; C -2.820 3.042 0.168; C -1.545 1.918 2.012; N -1.808 0.810 -0.121; H -3.566 0.075 1.811; H -4.473 0.842 0.483; H -4.324 1.684 2.054; H -1.894 3.521 -0.187; H -3.478 2.892 -0.706; H -3.331 3.729 0.868; H -0.603 2.376 1.669; H -2.005 2.579 2.767; H -1.290 0.958 2.490; H -2.404 0.637 -0.925; C 1.400 2.436 -0.939; O 1.305 1.392 -0.030; H 2.415 2.890 -0.924; H 1.207 2.112 -1.984; H 0.676 3.252 -0.719; C -0.938 -1.059 -2.638; O 0.048 -0.979 -1.670; H -1.889 -1.492 -2.253; H -1.197 -0.067 -3.074; H -0.620 -1.703 -3.489; C -0.874 -2.220 1.751; O 0.040 -1.214 1.474; H -1.775 -1.836 2.280; H -1.239 -2.733 0.834; H -0.426 -3.003 2.401"}}], "notes_on_the_results": {"doubts": ["The methods disagree on the spin of Ti(NHtBu)(OMe)2⁻: the triplet is lower in PBE0-D3(BJ), by up to 0.04 eV. The relaxed Ti(NHtBu)(OMe)2⁻ is taken as the singlet in every method."]}, "run_times": ["ωB97X-D3(BJ) relaxations of a neutral species, with its vibrations, and its single points in four functionals and with spin–orbit coupling, and its ions at that structure, its Hartree–Fock orbitals and its dipole in small fields, in PySCF, 2 runs (26 to 31 atoms): 1,401 to 2,188 s each on 16 vCPUs (AMD EPYC).", "search over the ions' shapes, conformers and spins, with the learned potential OrbMol-v2, 5 runs (5 to 31 atoms): 34 to 273 s each on 4 vCPUs (AMD EPYC, Intel Xeon).", "ωB97X-D3(BJ) relaxations of a cation, with its vibrations, and its single points in four functionals and with spin–orbit coupling, in PySCF, 2 runs (26 to 31 atoms): 1,157 to 3,968 s each on 16 vCPUs (AMD EPYC, Intel Xeon).", "ωB97X-D3(BJ) relaxations of an anion, with its vibrations, and its single points in four functionals and with spin–orbit coupling, in PySCF, 2 runs (26 to 31 atoms): 2,196 to 5,137 s each on 16 vCPUs (AMD EPYC).", "ωB97X-D3(BJ) relaxations of a neutral species, with its vibrations, and its single points in four functionals and with spin–orbit coupling, and its ions at that structure, its Hartree–Fock orbitals and its dipole in small fields, in PySCF (16 atoms): 1,446 s on 8 vCPUs (AMD EPYC).", "ωB97X-D3(BJ) relaxations of a cation, with its vibrations, and its single points in four functionals and with spin–orbit coupling, in PySCF (16 atoms): 727 s on 8 vCPUs (Intel Xeon).", "ωB97X-D3(BJ) relaxations of an anion, with its vibrations, and its single points in four functionals and with spin–orbit coupling, in PySCF (16 atoms): 1,359 s on 8 vCPUs (AMD EPYC).", "ωB97X-D3(BJ) relaxations of a neutral species, with its vibrations, and its single points in four functionals and with spin–orbit coupling, and its ions at that structure, its Hartree–Fock orbitals and its dipole in small fields, in PySCF, 2 runs (5 to 15 atoms): 64 to 925 s each on 4 vCPUs (AMD EPYC).", "ωB97X-D3(BJ) relaxations of a cation, with its vibrations, and its single points in four functionals and with spin–orbit coupling, in PySCF, 2 runs (5 to 15 atoms): 71 to 662 s each on 4 vCPUs (AMD EPYC).", "ωB97X-D3(BJ) relaxations of an anion, with its vibrations, and its single points in four functionals and with spin–orbit coupling, in PySCF, 2 runs (5 to 15 atoms): 70 to 408 s each on 4 vCPUs (AMD EPYC).", "search over shapes, conformers and spins, with the learned potential OrbMol-v2 (26 atoms): 81 s on 4 vCPUs (AMD EPYC)."]}